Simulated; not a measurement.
{"formula": "YbNiGa", "space_group": "Pnma", "property": "Bader charges", "method": {"name": "r²SCAN, with Bader's analysis of the density", "program": "our DFT code", "known_error": "In our tests on over 100 crystals, our DFT code's and VASP's mean charges of an element differed by 0.01 e in the median, and by about 0.3 e at most, in perchlorates, where our DFT code's match a calculation with all the electrons."}, "notes": ["A Bader charge is not an oxidation state: in a salt it's usually smaller, and in an alloy it also counts how the atoms share the space.", "Our own script averages the atoms' charges, and gives any maximum of the density on a bond between two like atoms of a non-metal or metalloid to those atoms.", "Electrons between the atoms, as in an electride, count as an atom's unless the density has a maximum there.", "The values leave out spin–orbit coupling.", "The remaining notes are on the crystal's structure and ground state.", "One compound that might be among its lowest competing phases, Yb₂Ni₅Ga₅ (structure by analogy, space group Pm, with 36 atoms in its primitive cell), went uncalculated, so the energy above the hull may be too low.", "r²SCAN binds trivalent Yb too weakly, by about 0.6 eV for each Yb atom beyond its usual error, and divalent YbCl₂ by 0.4, in our tests against measurement. It also puts Yb's filled 4f levels too high, which narrows the gap of a compound of divalent Yb or closes it."], "caution": "The crystal's structure or ground state is in some doubt; see the notes after the results.", "structure": {"cell": {"a": 6.772, "b": 4.214, "c": 7.303}, "sites": [["Yb", "4c", 0.0181, 0.25, 0.1885], ["Ni", "4c", 0.2945, 0.25, 0.8952], ["Ga", "4c", 0.1668, 0.25, 0.5742]], "relaxed_in": "r²SCAN", "starting_structure": "a calculated one from the Materials Project"}, "values": {"mean_charges_e": {"Yb": 1.32, "Ni": -0.91, "Ga": -0.41}, "mean_basin_volumes_Å3": {"Yb": 15.8, "Ni": 17.9, "Ga": 18.4}}, "ground_state": {"method": "r²SCAN", "program": "our DFT code", "energy_above_hull_meV_per_atom": 0, "magnetic_order": "none"}, "notes_on_the_results": {"notes": ["The remaining notes are on the crystal's structure and ground state.", "Learned potentials relaxed some other structures of this formula and put them higher, and DFT didn't calculate them, so one may still be lower.", "Spin–orbit coupling takes the ground state's density of states at the Fermi level from 1.08 to 1.72 per eV per atom. So large a change may come from a sharp peak, and is then unreliable."]}, "run_times": {"this_property": ["Our DFT code, r²SCAN single point with Bader charges (12 atoms, 450 k-points): 27 s on 16 vCPUs (AMD EPYC)."]}}